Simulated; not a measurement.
{"formula": "Mg3RhAg2In3", "space_group": "P-62m", "property": "plasma frequency and Fermi velocity", "method": {"name": "r²SCAN", "program": "The DFT code and BoltzTraP2 26.3.1", "known_error": "In our tests on 28 metals, its plasma frequencies missed the measured ones by 13% in the median and were mostly too high, most of all in the magnets Fe and FeSn, at 1.7 and 2.6 times the measured."}, "notes": ["BoltzTraP2 interpolated the bands from 285 irreducible k-points. The sums over the Fermi surface are at 300 K, without spin–orbit coupling. The plasma frequency is Drude's, unscreened. All electrons are taken to have one mean free path λ, which isn't calculated. Correlations that make electrons heavier are left out."], "values": {"plasma_frequency_eV": 5.11, "rms_fermi_velocity_1e5_m_per_s": 8.27, "resistivity_times_mean_free_path_1e-16_ohm_m2": 17.4, "lowest_plasma_frequency_eV": 4.28, "highest_plasma_frequency_eV": 5.48, "resistivity_times_mean_free_path_along_best_axis_1e-16_ohm_m2": 15.7, "resistivity_times_mean_free_path_along_worst_axis_1e-16_ohm_m2": 22.1}, "structure": {"cell": {"a": 7.845, "c": 3.276}, "sites": [["Mg", "3f", 0.3744, 0, 0], ["Rh", "1a", 0, 0, 0], ["Ag", "2d", "1/3", "2/3", 0.5], ["In", "3g", 0.7207, 0, 0.5]], "relaxed_in": "r²SCAN", "starting_structure": "a calculated one from the Alexandria database"}, "ground_state": {"method": "r²SCAN", "program": "dft", "energy_above_hull_meV_per_atom": 18, "magnetic_order": "none"}, "notes_on_the_results": {"notes": ["The plasma frequency is 5.48 eV in the ab plane and 4.28 along c, with a root mean square of 5.11. On their own k-mesh, these sums have 0.28 states per eV and atom at the Fermi level.", "The resistivity times λ is 15.7 × 10⁻¹⁶ Ω m² in the ab plane and 22.1 along c, with a harmonic mean of 17.4."]}, "run_times": {"this_property": ["r²SCAN single point with band energies (9 atoms, 300 k-points, bands at 56 k-points): 20 s on 4 vCPUs (AMD EPYC).", "r²SCAN single point with band energies, 4 runs (9 atoms, 300 k-points): from 10 s to 23 s (both of those: bands at 320 k-points) on 16 vCPUs (AMD EPYC), summing to 58 s.", "BoltzTraP2, band interpolation and Boltzmann transport, 3 runs (9 atoms, 5 bands): from 10 s (56 irreducible k-points) to 13 s (285 irreducible k-points) on 4 vCPUs (AMD EPYC), summing to 35 s.", "Together these used 19 vCPU-minutes."]}}